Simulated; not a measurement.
{"formula": "Cu3Ru4O12", "space_group": "Im-3", "property": "orbital make-up of the electronic states", "method": {"name": "r²SCAN+U (U = 3 eV on Cu), with Löwdin's projections of the states", "program": "our DFT code", "known_error": "In our tests on eleven compounds of Cr to Ni, VASP's U, which acts on other orbitals than our DFT code's, gave the d states 1 to 9 points more of the valence edge, in one made the lowest empty state another band's, and moved the d states' centre up by up to 0.4 eV and the anion's p down by up to 0.6 in the five where those were compared, while another choice of orbitals often changes a share by 10 to 60% of itself."}, "notes": ["Our DFT code projects the states on free atoms' orbitals, made orthogonal by Löwdin's method, and our own script averages over energy, so counts and shares are approximate.", "A shell's centre is the mean energy of the middle 80% of its filled states, over all its element's atoms, and its marks are the means around their 10% and 90% points. Its count includes its share of the bonds, so a formally empty shell has one too.", "What a shell has below the lowest energy that is counted, as in the 2s bands of N, O and F, is left out, so its count can be short.", "Energies are from the Fermi level, and states are counted down to −12 eV. A shell may have gaps between its marks, so its centre is a mean and needn't be a level. Weight in a distant band can pull a mark far out, and the centre too.", "The U lowers the filled states of the shell that it acts on and raises the empty ones, so these figures depend on its size.", "Densities of states are of both spins, and are converged to about 5%, except beside narrow peaks and in dips. Those at the Fermi level are averaged over about 0.1 eV, so beside a steep edge they take in its tail.", "The rest of the states lies in shells that aren't named, such as most elements' outer s, or in no orbital, as between the atoms. Most metals' empty p shells aren't projected on, so their neighbours' counts and shares take in part of that weight.", "The remaining notes are on the crystal's structure and ground state.", "r²SCAN+U can choose the wrong magnetic order, or give one to a crystal that really has none."], "caution": "The crystal's structure or ground state is in some doubt; see the notes after the results.", "structure": {"cell": {"a": 7.357}, "sites": [["Cu", "6b", 0, 0.5, 0.5], ["Ru", "8c", 0.25, 0.25, 0.25], ["O", "24g", 0, 0.1811, 0.3134]], "relaxed_in": "r²SCAN+U (U = 3 eV on Cu)", "starting_structure": "a calculated one from the Alexandria database"}, "values": {"filled_shells": {"Cu 3d": {"electrons_per_atom": 9.2, "centre_eV": -4.48, "lower_mark_eV": -6.8, "upper_mark_eV": -2.6}, "Ru 4d": {"electrons_per_atom": 5.8, "centre_eV": -4.2, "lower_mark_eV": -7.7, "upper_mark_eV": -0.7}, "O 2p": {"electrons_per_atom": 4.9, "centre_eV": -4.65, "lower_mark_eV": -7.5, "upper_mark_eV": -1.7}}, "states_at_the_fermi_level_per_eV_per_atom": 0.25, "mean_states_per_eV_per_atom_in_ranges_from_the_fermi_level": {"−1.5 to 0 eV": 0.36, "−0.3 to 0 eV": 0.21, "0 to 0.3 eV": 0.28, "0 to 1.5 eV": 0.45}, "shares_at_the_fermi_level_percent": {"Ru 4d": 66, "O 2p": 29, "Cu 3d": 2, "the rest": 3}, "states_at_the_fermi_level_per_eV_per_atom_of_its_element": {"Cu 3d": 0.029, "Ru 4d": 0.77, "O 2p": 0.12}}, "ground_state": {"method": "r²SCAN+U", "program": "our DFT code", "energy_above_hull_meV_per_atom": 0, "magnetic_order": "ferrimagnetic"}, "notes_on_the_results": {"notes": ["Within 1.5 eV of the Fermi level the density of states, per eV and atom and averaged over about 0.1 eV, is highest (0.64) at +1.25 eV. It stays above half of that from +0.43 to +1.48 eV. Within 1.5 eV of the Fermi level it is lowest (0.20) at −0.15 eV.", "The remaining notes are on the crystal's structure and ground state.", "The electrons with a U may settle in several states, and this is the lowest that a search found in this cell.", "The crystal comes out as a metal with its U, which suits insulators: a U favours moments, and an order of charges or orbitals that would open a gap can be missed.", "The ground state leaves out spin–orbit coupling, which is strong on Ru, and can change or remove the moments, and with them the order and any gap."]}, "run_times": {"this_property": ["Our DFT code, r²SCAN+U single point with density of states (19 atoms, 7×7×7 k-mesh, 13×13×13 k-mesh for the density of states, spin-polarised): 40 s on 16 vCPUs (AMD EPYC)."]}}